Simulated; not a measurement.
{"formula": "HgC12N6H8Cl2", "space_group": "P-1", "property": "relaxed structure and formation energy", "method": {"name": "r²SCAN+rVV10", "program": "dft", "known_error": "On molecular and organic crystals with hydrogen in our tests, none with a Hubbard U, it put 14 formation energies 0.1 eV per atom below their measured enthalpies, and made volumes 5% too small, on average. Its competing phases and elements may have used any of our builds. Put on one zero, their energies agreed within 0.13 meV per atom in nine of ten, but about one magnetic run in fifty ended in another state."}, "notes": ["The values with spin–orbit coupling rest on a further run, with no atom moved. All the others leave it out.", "The hull is built from a list of measured and predicted phases of these elements, in the same method. Most of those were relaxed by a learned potential and then loosely by DFT, which in a few left the potential's cell as it was.", "The formation energy leaves out zero-point energy, which matters with so much hydrogen.", "An organic compound can lie far above the hull and still keep, since its bonds change only over high barriers.", "A label such as C1 counts that element's sites, in the structure's order.", "Our list of phases has no other structure of this formula, so none was compared.", "The gap in r²SCAN+rVV10 is typically 20 to 30% too narrow, by our tests."], "values": {"formation_energy_eV_per_atom": 0.048, "energy_above_hull_meV_per_atom": 347, "cohesive_energy_eV_per_atom": 4.89, "band_gap_eV": 1.35, "gap_is_direct": true, "least_direct_gap_eV": 1.35, "density_g_per_cm3": 2.53, "volume_Å3_per_atom": 11.48, "magnetic_order": "none", "formation_energy_with_spin_orbit_eV_per_atom": 0.049, "band_gap_with_spin_orbit_eV": 1.33, "least_direct_gap_with_spin_orbit_eV": 1.33, "dimensions_of_bonding": 1, "is_polar": false, "nearest_neighbours_Å": {"C–H": 1.08, "N–N": 1.3, "C–N": 1.33, "Hg–Cl": 2.41}, "neighbours": {"Hg": "2 Cl at 2.41 Å and 4 N (2 at 2.60 and 2 at 2.70 Å)", "C1": "2 N at 1.34 Å and 1 C at 1.47 Å", "C2, C3 and C6": "1 H at 1.08 Å and 2 C at 1.39 Å (C–C–C 118 to 119°)", "C4": "1 N at 1.34 Å and 2 C at 1.39 and 1.47 Å", "C5": "1 H at 1.09 Å, 1 N at 1.33 Å and 1 C at 1.39 Å (N–C–C 123°)", "N1": "1 N at 1.30 Å, 1 C at 1.34 Å (N–N–C 119°) and 1 Hg at 2.70 Å", "N2": "1 N at 1.30 Å and 1 C at 1.34 Å (N–N–C 118°)", "N3": "2 C at 1.33 and 1.34 Å (119° apart) and 1 Hg at 2.60 Å", "H1, H2, H3 and H4": "1 C at 1.08 to 1.09 Å", "Cl": "1 Hg at 2.41 Å"}, "lowest_mixture_of_other_formulas": [{"formula": "NH4Cl", "space_group": "P-43m", "share_of_atoms": 0.414, "formation_energy_eV_per_atom": -0.706, "structure_is_from": "the Materials Project"}, {"formula": "C", "share_of_atoms": 0.414}, {"formula": "N2", "space_group": "P4_2/mnm", "share_of_atoms": 0.138, "formation_energy_eV_per_atom": -0.047, "structure_is_from": "the Materials Project"}, {"formula": "Hg", "share_of_atoms": 0.035}], "energy_above_that_mixture_meV_per_atom": 347}, "measured": ["Measured at 298 K: a = 7.171 Å, b = 7.611 Å, c = 7.824 Å, α = 115.75°, β = 93.95° and γ = 107.64° (Saghatforoush et al., Journal of Solid State Chemistry, 2016; COD 1561624). The relaxed volume is 6.6% smaller. In the measured cell, the relaxed fractional coordinates put every atom but H within 0.13 Å of its measured place, and every H within 0.28 Å. A measured place of H is often rough, above all where it was found with X-rays, which hardly see H and put it too near the atom that it is bonded to. One Hg atom's 2 nearest Cl in the measured crystal lie at a mean of 2.34 Å, and in the relaxed one the same atoms lie at a mean of 2.41 Å. Either the calculation or the measurement may be at fault, since published coordinates are often much less sure than the cell.", "Measured: volume 12.29 Å³/atom (298 K, diffraction)."], "structure": {"cell": {"a": 7.257, "b": 7.483, "c": 7.353, "alpha": 114.6, "beta": 93.12, "gamma": 109.71}, "sites": [["Hg", "1a", 0, 0, 0], ["C", "2i", 0.1537, 0.5106, 0.4182], ["C", "2i", 0.3265, 0.2845, 0.662], ["C", "2i", 0.3267, 0.4756, 0.8087], ["C", "2i", 0.334, 0.5222, 0.3335], ["C", "2i", 0.5013, 0.6604, 0.8792], ["C", "2i", 0.5017, 0.7152, 0.4123], ["N", "2i", 0.0045, 0.3179, 0.3567], ["N", "2i", 0.1513, 0.6938, 0.5614], ["N", "2i", 0.3323, 0.3383, 0.1882], ["H", "2i", 0.1957, 0.4827, 0.8704], ["H", "2i", 0.1938, 0.1368, 0.6032], ["H", "2i", 0.4987, 0.8592, 0.5325], ["H", "2i", 0.507, 0.8125, 0.9953], ["Cl", "2i", 0.1409, 0.8312, 0.1526]], "relaxed_in": "r²SCAN+rVV10", "before_relaxation": {"source": "a measured one from the Crystallography Open Database", "space_group": "P-1", "cell": {"a": 7.171, "b": 7.611, "c": 7.824, "alpha": 115.75, "beta": 93.95, "gamma": 107.64}, "sites": [["Hg", "1a", 0, 0, 0], ["C", "2i", 0.1541, 0.516, 0.4246], ["C", "2i", 0.332, 0.279, 0.656], ["C", "2i", 0.332, 0.466, 0.803], ["C", "2i", 0.3359, 0.529, 0.3432], ["C", "2i", 0.498, 0.646, 0.871], ["C", "2i", 0.498, 0.718, 0.42], ["N", "2i", 0.0077, 0.3249, 0.3582], ["N", "2i", 0.1472, 0.6885, 0.5612], ["N", "2i", 0.3361, 0.3511, 0.1983], ["H", "2i", 0.2197, 0.4681, 0.8552], ["H", "2i", 0.221, 0.1553, 0.6084], ["H", "2i", 0.4932, 0.8401, 0.5193], ["H", "2i", 0.4958, 0.7702, 0.9687], ["Cl", "2i", 0.1361, 0.8379, 0.1421]]}}, "notes_on_the_results": {"notes": ["DFT reaches this structure both by itself and after a learned potential has taken the relaxation's first steps. No distortion of lower symmetry was looked for, except any that an order of spins or orbitals brings, so the crystal may be unstable against one.", "Its volume ends 7% smaller and its cell's c ends 6% shorter than in the measured structure from which it began. The calculation leaves out thermal and zero-point expansion.", "The strongest bonds, judged by their lengths, form chains, and the shortest contact between those is H–H at 2.34 Å. Between atoms other than H it is C–C at 3.22 Å.", "The formation energy is relative to solid Hg, graphite, N₂ molecules, H₂ molecules and Cl₂ molecules.", "No moments survive from a start with parallel spins.", "The band gap is direct, at the zone-boundary point k = (0.5, 0, 0). Here k is in the reciprocal axes of the conventional cell."]}, "run_times": {"relaxation_and_ground_state": ["The learned potential PET-MAD, first guess at the structure, which DFT may not use (29 atoms): 28 s on 4 vCPUs (AMD EPYC).", "r²SCAN+rVV10 single point, 3 runs (29 atoms): from 5 s (3×3×3 k-mesh) to 13 s (36 k-points, spin-polarised) on 16 vCPUs, summing to 30 s.", "r²SCAN+rVV10 relaxation, 4 runs (29 atoms): from 11 s (36 k-points, 2 steps) to 26 s (36 k-points, 14 steps) on 16 vCPUs, summing to 69 s.", "r²SCAN+rVV10 single point with band energies, 2 runs (29 atoms, 36 k-points): 6 s (bands at 8 k-points) and 10 s (bands at 125 k-points) on 16 vCPUs (AMD EPYC).", "r²SCAN+rVV10+SOC single point with band energies (29 atoms, 3×3×3 k-mesh, bands at 14 k-points): 12 s on 16 vCPUs (AMD EPYC).", "Together these used 36 vCPU-minutes."]}}